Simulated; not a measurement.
{"formula": "C10H8CoN6O4S2", "space_group": "P-1", "property": "band gap", "method": {"name": "HSE06, without phonons or spin–orbit coupling", "program": "dft", "known_error": "In our tests on 44 magnetic insulators of 3d metals, HSE06 missed the measured gap, mostly an edge of absorption, by 0.7 eV on average, and was usually too wide."}, "notes": ["Whether the gap is direct is judged in the zone of the magnetic cell, which is twice as large as the crystal's primitive cell and folds its bands.", "The remaining notes are on the crystal's structure and ground state.", "r²SCAN+rVV10 can choose the wrong magnetic order, or give one to a crystal that really has none."], "structure": {"cell": {"a": 6.831, "b": 6.985, "c": 7.998, "alpha": 83.85, "beta": 65.76, "gamma": 75.52}, "sites": [["Co", "1a", 0, 0, 0], ["C", "2i", 0.1689, 0.2953, 0.6756], ["C", "2i", 0.1898, 0.9072, 0.5187], ["C", "2i", 0.1962, 1.0053, 0.3597], ["C", "2i", 0.3402, 0.5448, 0.9332], ["C", "2i", 0.4261, 0.3526, 0.9655], ["O", "2i", 0.0121, 0.181, 0.1867], ["O", "2i", 0.3375, 0.8769, 0.9367], ["N", "2i", 0.0064, 0.0957, 0.3411], ["N", "2i", 0.0874, 0.2102, 0.8132], ["N", "2i", 0.4145, 0.6924, 0.9681], ["H", "2i", 0.2159, 0.5877, 0.8771], ["H", "2i", 0.3361, 0.8318, 0.5414], ["H", "2i", 0.3479, 0.0172, 0.2449], ["H", "2i", 0.3681, 0.2308, 0.9436], ["S", "2i", 0.2848, 0.4081, 0.4873]], "relaxed_in": "r²SCAN+rVV10", "starting_structure": "a measured one from the Crystallography Open Database"}, "values": {"band_gap_eV": 1.91, "gap_type": "indirect", "least_direct_gap_eV": 2.04}, "ground_state": {"method": "r²SCAN+rVV10", "program": "dft", "energy_above_hull_meV_per_atom": 480, "band_gap_eV": 0.94, "magnetic_order": "antiferromagnetic"}, "run_times": {"this_property": ["HSE06 single point with band energies (62 atoms, 12 k-points, bands at 9 k-points, spin-polarised): 2.3 min on 32 vCPUs (AMD EPYC)."]}}